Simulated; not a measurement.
{"formula": "C2H6MnO6P2", "space_group": "P-1", "property": "electric field gradients and quadrupole couplings", "method": {"name": "r²SCAN+rVV10", "program": "dft", "known_error": "In our tests on 74 crystals, none a known magnet or with a U, 83 quadrupole couplings lay typically 10% from the measured ones, but small ones can be far off, and in four salts with nearly degenerate d orbitals Fe's Mössbauer splittings were mostly 1.6 to 3 times too large."}, "notes": ["The gradients are for atoms at rest. Vzz is the tensor's principal value of largest size. A coupling is the size of eQVzz/h, for the isotope's tabulated quadrupole moment Q (Stone, IAEA, INDC(NDS)-0833, 2021). A site's number counts its element's sites in the structure's order.", "The gradients are those of the magnetic state, whose order, uneven filling of the orbitals or slight distortion can give a site a gradient or an asymmetry that the structure's symmetry forbids. Where it makes a site's atoms differ, the largest is given. An NQR line leaves out the hyperfine field of that order, which would split it.", "Our tests had no ²H. Where water or a CH₃, NH₃ or NH₄ group turns, a measured coupling is an average, and can be far smaller.", "The remaining notes are on the crystal's structure and ground state.", "Without a U, the gap in r²SCAN+rVV10 of a compound with moments on an open d shell can be several times too narrow.", "r²SCAN+rVV10 can choose the wrong magnetic order, or give one to a crystal that really has none."], "caution": "Some of these results are doubtful; see the notes after them.", "values": {"sites": {"Mn": {"Vzz_1e21_V_per_m2": 2.98, "asymmetry": 0.19, "Vzz_axis": "towards a neighbouring O", "isotope": "55Mn", "quadrupole_coupling_size_MHz": 23.8, "highest_NQR_line_MHz": 7.08}, "H1": {"Vzz_1e21_V_per_m2": 2.59, "asymmetry": 0.15, "isotope": "2H", "quadrupole_coupling_size_MHz": 0.179, "highest_NQR_line_MHz": 0.141}, "H2": {"Vzz_1e21_V_per_m2": 2.72, "asymmetry": 0.04, "isotope": "2H", "quadrupole_coupling_size_MHz": 0.188, "highest_NQR_line_MHz": 0.143}, "H3": {"Vzz_1e21_V_per_m2": 2.69, "asymmetry": 0.03, "isotope": "2H", "quadrupole_coupling_size_MHz": 0.186, "highest_NQR_line_MHz": 0.141}, "H4": {"Vzz_1e21_V_per_m2": 2.73, "asymmetry": 0.03, "isotope": "2H", "quadrupole_coupling_size_MHz": 0.189, "highest_NQR_line_MHz": 0.143}, "H5": {"Vzz_1e21_V_per_m2": 2.48, "asymmetry": 0.17, "isotope": "2H", "quadrupole_coupling_size_MHz": 0.171, "highest_NQR_line_MHz": 0.136}, "H6": {"Vzz_1e21_V_per_m2": 2.77, "asymmetry": 0.03, "isotope": "2H", "quadrupole_coupling_size_MHz": 0.191, "highest_NQR_line_MHz": 0.145}, "C1": {"Vzz_1e21_V_per_m2": 0.96, "asymmetry": 0.3}, "C2": {"Vzz_1e21_V_per_m2": 0.74, "asymmetry": 0.22}, "P1": {"Vzz_1e21_V_per_m2": 3.46, "asymmetry": 0.68}, "P2": {"Vzz_1e21_V_per_m2": 5.0, "asymmetry": 0.43}, "O1": {"Vzz_1e21_V_per_m2": 8.21, "asymmetry": 0.54, "isotope": "17O", "quadrupole_coupling_size_MHz": 5.08, "highest_NQR_line_MHz": 1.45}, "O2": {"Vzz_1e21_V_per_m2": 11.3, "asymmetry": 0.68, "isotope": "17O", "quadrupole_coupling_size_MHz": 6.97, "highest_NQR_line_MHz": 1.94}, "O3": {"Vzz_1e21_V_per_m2": -11.0, "asymmetry": 0.88, "isotope": "17O", "quadrupole_coupling_size_MHz": 6.82, "highest_NQR_line_MHz": 1.84}, "O4": {"Vzz_1e21_V_per_m2": 8.66, "asymmetry": 0.37, "isotope": "17O", "quadrupole_coupling_size_MHz": 5.36, "highest_NQR_line_MHz": 1.57}, "O5": {"Vzz_1e21_V_per_m2": 8.58, "asymmetry": 0.12, "isotope": "17O", "quadrupole_coupling_size_MHz": 5.31, "highest_NQR_line_MHz": 1.59}, "O6": {"Vzz_1e21_V_per_m2": 8.19, "asymmetry": 0.36, "isotope": "17O", "quadrupole_coupling_size_MHz": 5.07, "highest_NQR_line_MHz": 1.48}}}, "structure": {"cell": {"a": 5.456, "b": 7.652, "c": 8.038, "alpha": 83.28, "beta": 75.62, "gamma": 80.56}, "sites": [["Mn", "2i", 0.2024, 0.2969, 0.4927], ["H", "2i", 0.0278, 0.8511, 0.7262], ["H", "2i", 0.1822, 0.3319, 0.9415], ["H", "2i", 0.2572, 0.4998, 0.0473], ["H", "2i", 0.2164, 0.9824, 0.0215], ["H", "2i", 0.2905, 0.6396, 0.3231], ["H", "2i", 0.4647, 0.8053, -0.0035], ["C", "2i", 0.1426, 0.4737, 0.9612], ["C", "2i", 0.4061, 0.9367, 0.0457], ["P", "2i", 0.2437, 0.588, 0.7525], ["P", "2i", 0.3664, 0.9111, 0.2758], ["O", "2i", 0.0916, 0.537, 0.6347], ["O", "2i", 0.1756, 0.7924, 0.7757], ["O", "2i", 0.1836, 0.7603, 0.333], ["O", "2i", 0.2145, 0.0809, 0.3486], ["O", "2i", 0.3854, 0.1563, 0.6745], ["O", "2i", 0.4667, 0.4503, 0.3085]], "relaxed_in": "r²SCAN+rVV10", "starting_structure": "a measured one from the Crystallography Open Database"}, "ground_state": {"method": "r²SCAN+rVV10", "program": "dft", "energy_above_hull_meV_per_atom": 34, "magnetic_order": "ferromagnetic", "kind_of_order_is_decided_in_this_method": false}, "notes_on_the_results": {"notes": ["By Löwdin's projections, Mn's d orbitals hold 5.21 electrons, and dxy + dx²−y² − (dxz + dyz)/2 − dz² is +0.02, with z along the axis of Vzz. These counts move charge from anions to cations, so they compare only between sites with like neighbours, and to about 0.03 electron. A positive imbalance makes Vzz more positive, but uneven p orbitals, which aren't counted, often outweigh it.", "Where the asymmetry is near 1, Vzz's sign and axis say little.", "The remaining notes are on the crystal's structure and ground state.", "The magnetic order is undecided, since the lowest states are too close to rank with confidence.", "The gap depends on the order: in r²SCAN+rVV10 and on the same k-points, another state, with opposed spins and no net moment, has a gap that is 0.14 eV wider."]}, "run_times": {"this_property": ["r²SCAN+rVV10 single point with electric field gradients (34 atoms, 144 k-points, spin-polarised): 49 s on 16 vCPUs (AMD EPYC).", "r²SCAN+rVV10 single point (34 atoms, 144 k-points, spin-polarised): 67 s on 16 vCPUs (AMD EPYC).", "Together these used 31 vCPU-minutes."]}}